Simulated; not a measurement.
{"formula": "RbCaBi", "space_group": "P4/nmm", "property": "orbital make-up of the electronic states", "method": {"name": "r²SCAN+rVV10, with Löwdin's projections of the states", "program": "our DFT code", "known_error": "In our tests on 61 crystals, our DFT code and VASP agreed within 0.05 eV on a centre and 1 point on a share nine times in ten, but another choice of orbitals often changes a share by 10 to 60% of itself, and typically moves a centre by 0.1 eV, or by 0.3 for an early metal's d and 0.7 for a metal's p."}, "notes": ["Our DFT code projects the states on free atoms' orbitals, made orthogonal by Löwdin's method, and our own script averages over energy, so counts and shares are approximate.", "A shell's centre is the mean energy of the middle 80% of its filled states, over all its element's atoms, and its marks are the means around their 10% and 90% points. Its count includes its share of the bonds, so a formally empty shell has one too.", "Energies are from the valence-band top, and states are counted down to −17 eV. A shell may have gaps between its marks, so its centre is a mean and needn't be a level. Weight in a distant band can pull a mark far out, and the centre too.", "The shares of the highest filled and the lowest empty state are means over any states that are degenerate with them. Those within 0.3 eV can differ, since a flatter band nearby can outweigh that state.", "The empty d shell of Ca is projected on for the shares, and not for the counts.", "The d shell of Ca is wide enough to take in part of the neighbours' states, so its weight in the filled states can be too high.", "These states are calculated without spin–orbit coupling, which would split Bi 6p and Rb 4p.", "The remaining notes are on the crystal's structure and ground state.", "Without spin–orbit coupling, the gap in r²SCAN+rVV10 of a compound of Pb, Bi or Po can be far wider than the real one, as it is in PbTe and Bi₂Te₃.", "With spin–orbit coupling a gap in r²SCAN+rVV10 is usually too narrow, so it needn't be nearer the real one than the gap without."], "caution": "Some of these results are doubtful; see the notes after them.", "structure": {"origin_choice": 2, "cell": {"a": 5.421, "c": 8.583}, "sites": [["Rb", "2c", 0.25, 0.25, 0.3636], ["Ca", "2a", 0.75, 0.25, 0], ["Bi", "2c", 0.25, 0.25, 0.7991]], "relaxed_in": "r²SCAN+rVV10", "starting_structure": "a calculated one, made by putting other elements into a structure from the Materials Project or the Crystallography Open Database and relaxing it with the learned potential PET-OMat"}, "values": {"filled_shells": {"Rb 4p": {"electrons_per_atom": 6.0, "centre_eV": -11.7, "lower_mark_eV": -11.8, "upper_mark_eV": -11.6}, "Bi 6s": {"electrons_per_atom": 1.8, "centre_eV": -9.16, "lower_mark_eV": -9.3, "upper_mark_eV": -9.1}, "Bi 6p": {"electrons_per_atom": 4.9, "centre_eV": -0.55, "lower_mark_eV": -1.5, "upper_mark_eV": -0.1}}, "shares_within_0.3_eV_of_the_valence_band_top_percent": {"Bi 6p": 80, "Ca 3d": 16, "the rest": 4}, "shares_within_0.3_eV_of_the_conduction_band_bottom_percent": {"Bi 6s": 24, "Ca 3d": 4, "Bi 6p": 4, "the rest": 68}, "shares_of_the_highest_filled_state_percent": {"Bi 6p": 83, "Ca 3d": 15, "the rest": 3}, "shares_of_the_lowest_empty_state_percent": {"Bi 6s": 26, "the rest": 74}}, "ground_state": {"method": "r²SCAN+rVV10", "program": "our DFT code", "energy_above_hull_meV_per_atom": 0, "magnetic_order": "none"}, "notes_on_the_results": {"notes": ["The highest energy at which Rb 4p holds most of the states is −11.62 eV, and the next band begins 2.15 eV above that.", "The rest of the states lies in shells that aren't named, such as most elements' outer s, or in no orbital, as between the atoms. At the conduction-band bottom it is so large that the named shells are a poor description. Most metals' empty p shells aren't projected on, so their neighbours' counts and shares take in part of that weight."]}, "run_times": {"this_property": ["Our DFT code, r²SCAN+rVV10 single point with density of states, 2 runs (6 atoms, 75 k-points, 700-point k-mesh for the density of states): 6 s each on 16 vCPUs (AMD EPYC).", "Of these, the runs added for the analysis of the shells (methods run: r²SCAN+rVV10) used 96 vCPU-seconds.", "Of these, the runs added for the analysis of the band edges (methods run: r²SCAN+rVV10) used 96 vCPU-seconds.", "A calculation may also rest on runs that weren't added for it."]}}